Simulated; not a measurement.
{"formula": "KH3Se2O8", "space_group": "P2_1/c", "property": "refractive index and optical absorption", "method": {"name": "r²SCAN by independent particles, moved to HSE06's gap, without excitons, local fields, phonons or spin–orbit coupling", "program": "dft", "known_error": "In our tests on 54 crystals with direct gaps over 1.2 eV, it missed the refractive index measured below the gap by 3% on average, while Abbe numbers were about a quarter too high, and absorption near the edge was often only half the measured."}, "notes": ["The remaining notes are on the crystal's structure and ground state.", "The gap in r²SCAN is typically 20 to 30% too narrow, by our tests."], "structure": {"cell": {"a": 7.87, "b": 11.998, "c": 8.688, "beta": 111.07}, "sites": [["K", "4e", 0.1343, 0.2473, 0.0471], ["H", "4e", 0.2288, 0.5744, 0.4996], ["H", "4e", 0.2602, 0.6254, 0.8465], ["H", "4e", 0.3504, 0.571, 0.2029], ["Se", "4e", 0.0564, 0.4996, 0.2549], ["Se", "4e", 0.4315, 0.7163, 0.0763], ["O", "4e", 0.0485, 0.62, 0.7645], ["O", "4e", 0.0697, 0.1095, 0.278], ["O", "4e", 0.192, 0.0041, 0.649], ["O", "4e", 0.1933, 0.4964, 0.4625], ["O", "4e", 0.2497, 0.7098, 0.5442], ["O", "4e", 0.3782, 0.2206, 0.8802], ["O", "4e", 0.3975, 0.6345, 0.9066], ["O", "4e", 0.46, 0.626, 0.2347]], "relaxed_in": "r²SCAN", "starting_structure": "a measured one from the Crystallography Open Database"}, "values": {"refractive_index_at_long_wavelengths": 1.59, "electronic_permittivity": 2.53, "refractive_index_at_589_nm": 1.61, "refractive_index_at_589_nm_by_polarisation": {"at 7° from c": 1.57, "along b": 1.62, "nearly perpendicular to the bc plane": 1.64}, "birefringence_at_long_wavelengths": 0.062, "birefringence_at_589_nm": 0.064, "abbe_number": 56, "onset_of_direct_absorption_at_1_per_μm_eV": 6.4, "onset_above_band_gap_eV": 0.58, "onset_of_direct_absorption_at_10_per_μm_eV": 7.04, "direct_absorption_at_589_nm_per_μm": 0, "efficiency_of_an_ideal_solar_cell_0.5_μm_thick_by_direct_absorption_percent": 0.0}, "ground_state": {"method": "r²SCAN", "program": "dft", "energy_above_hull_meV_per_atom": 2, "magnetic_order": "none"}, "notes_on_the_results": {"notes": ["Every transition is moved up by 1.32 eV, which makes the least direct gap 5.84 eV, as in HSE06. That is also its band gap, to within 0.02 eV.", "The transition across r²SCAN's least direct gap, at Γ, is forbidden or nearly so: its Kane energy 2|p|²/m is under 0.01 eV. The first transition at that point whose mean Kane energy is 1 eV or more lies 1.03 eV higher.", "Direct absorption that is under 1 per μm, but can still matter in a thick piece, begins at the least direct gap of 5.84 eV.", "Some polarisation reaches 1 per μm at 6.35 eV, and at 6.48 eV all of them do, a spread of 0.13 eV. The first polarisation lies at 48° from a and the last along b, 90° apart.", "Up to 13 eV, the mean ε₂, smoothed by 0.1 eV, has peaks of 2.1 at 8.0 eV and 3.9 at 10.3 eV.", "The onsets share the error of HSE06's gap. In our tests on crystals other than halides to which it gave 4 to 6 eV, HSE06 missed 14 measured band gaps by 0.4 eV on average, nearly always too narrow, and 28 edges of absorption by as much, either way."]}, "run_times": {"this_property": ["HSE06 single point with band energies (56 atoms, 8 k-points, bands at 5 k-points): 35 s on 32 vCPUs (AMD EPYC).", "r²SCAN single point with independent-particle optics (56 atoms, 24 k-points, 348 bands, k·p interpolation between the k-points): 70 s on 16 vCPUs (AMD EPYC).", "r²SCAN single point with independent-particle optics (56 atoms, 24 k-points, 1 k-point for the optics, 104 empty bands): 38 s on 16 vCPUs (AMD EPYC).", "Together these used 47 vCPU-minutes."]}}